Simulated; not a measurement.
{"formula": "Li2TiV3O8", "space_group": "R-3m", "property": "optical response and colour of a metal", "method": {"name": "r²SCAN+U (U = 1.4 eV on Ti and 1 eV on V)", "program": "dft", "known_error": "In our tests on 21 metals, its reflectance near 633 nm missed the measured one by 4 percentage points in the median, but by 19 to 28 in copper, TiN and AuAl₂, and in an earlier test by 38 in VN."}, "notes": ["The spectrum is that of independent particles, without local fields or spin–orbit coupling. The free electrons' damping isn't calculated, but taken as 0.1 eV. The transitions between bands are smeared by 0.1 eV, and their lifetimes, which would smooth peaks and dips, are left out.", "A reflectance is a flat surface's at normal incidence, and the colour is that of its mirror reflection in daylight. They and ε are means over polarisations. The film is free-standing and has that mean ε, and the sunlight is AM1.5G. The sphere is far smaller than the wavelength, and a value for a range is a mean over photon energy. The dip is the lowest clear local minimum from 390 to 750 nm, and its place is only rough.", "These are the figures of the magnetic order that is given, and can change much with that order. The plasma energy and colour can be far off if the moments are false.", "The remaining notes are on the crystal's structure and ground state.", "r²SCAN+U can choose the wrong magnetic order, or give one to a crystal that really has none."], "caution": "Some of these results are doubtful; see the notes after them.", "values": {"unscreened_plasma_energy_of_free_electrons_eV": null, "polarisation_of_plasmon_and_onset": "none, as they are those of the mean ε", "lowest_plasmon_eV": null, "interband_onset_eV": null, "reflectance_percent": {"450 nm": 12, "550 nm": 13, "633 nm": 8, "650 nm": 9}, "permittivity_at_633_nm": {"ε1": 3.0, "ε2": 0.54}, "dip_in_reflectance": {"wavelength_nm": 630, "reflectance_percent": 8}, "interband_ε2": {"0.5 eV": 6.6, "0.75 eV": 5.1, "1 eV": 1.5, "1.25 eV": 4.1, "1.5 eV": 3.1, "2 eV": 0.44, "3 eV": 0.25, "5 eV": 3.3}, "colour_CIELAB": {"L*": 41, "a*": -5, "b*": -2, "C*": 6}, "sunlight_absorbed_by_an_opaque_piece_percent": 83, "daylight_through_a_10_nm_film_percent": 88, "width_of_hyperbolic_range_eV": 0.0, "absorption_of_a_small_sphere_in_water_um2_per_um3": {"400 to 700 nm": 3.9, "700 to 1350 nm": 6.7}, "mean_interband_ε2_from_800_to_2500_nm": 3.9}, "structure": {"cell": {"a": 5.875, "c": 14.397}, "sites": [["Li", "6c", 0, 0, 0.3739], ["Ti", "3a", 0, 0, 0], ["V", "9d", 0.5, 0, 0.5], ["O", "6c", 0, 0, 0.2379], ["O", "18h", 0.1506, 0.8494, 0.0864]], "relaxed_in": "r²SCAN+U (U = 1.4 eV on Ti and 1 eV on V)", "starting_structure": "a calculated one from the Materials Project"}, "ground_state": {"method": "r²SCAN+U", "program": "dft", "energy_above_hull_meV_per_atom": 17, "magnetic_order": "ferromagnetic", "kind_of_order_is_decided_in_this_method": false}, "notes_on_the_results": {"notes": ["In this method it is a semimetal, whose few free carriers depend on how the Fermi level is smeared. Their plasma energy comes out about 0.5 eV (0.5 across c and 0.4 along c), which is too rough to count as a value, and the plasmon gets none either.", "Up to 8 eV, the mean ε₂ of the transitions between bands has local peaks of 5.1 at 1.4 eV, 1.3 at 2.3 eV, 3.9 at 4.8 eV and 10 at 7.5 eV. It is already over 1 at 0.3 eV, the lowest energy that is looked at, so no onset is given. But it falls under 1 higher up. Counting only energies below 5 eV, it stays there longest from 2.45 eV, and that stretch ends at 3.72 eV.", "At 633 nm, by axis, ε is 1.6 + 0.71i across c and 5.9 + 0.21i along c. Depending on the polarisation, it reflects 3% across c and 17% along c, a contrast of 14 points.", "Between 0.5 and 5 eV, a small sphere of it in water absorbs with its most prominent peak at 1.78 eV, where its cross-section for each volume is 15 μm² per μm³ and ε is 0.56 + 3.1i for the polarisation that absorbs most. By 5 eV that cross-section has risen further, to 23. The sphere's plasmon needs ε₁ near −3.5 and a small ε₂.", "From 0.37 eV to 0.44 eV, ε₁ is negative for one polarisation and positive for another. But to count as hyperbolic it has to be larger in size than ε₂ in both, and no such range is 0.05 eV wide. Within that stretch it comes nearest at 0.38 eV, where ε is 0.60 + 9.6i across c and −0.35 + 9.4i along c.", "The remaining notes are on the crystal's structure and ground state.", "Another structure of this formula, one from the Materials Project in space group P4_32_12, lies 9 meV per atom below the crystal.", "The magnetic order is undecided, since the lowest states are too close to rank with confidence.", "The crystal comes out as a metal with its U, which suits insulators: a U favours moments, and an order of charges or orbitals that would open a gap can be missed."]}, "run_times": {"this_property": ["r²SCAN+U single point with independent-particle optics (14 atoms, 9×9×9 k-mesh, 124 bands, k·p interpolation between the k-points, spin-polarised): 77 s on 16 vCPUs (Intel Xeon)."]}}